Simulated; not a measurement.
{"formula": "CoTi3Sn2(PO4)6", "space_group": "P1", "property": "infrared spectrum", "method": {"name": "r²SCAN+U (U = 2.3 eV on Co and 1.4 eV on Ti), from the harmonic vibrations at Γ and the Born charges, with those charges from Berry phases, and with the electronic permittivity in HSE06", "program": "dft", "known_error": "In our tests of r²SCAN on 200 measured infrared and Raman lines of 41 crystals, half of the frequencies were within 1.6% and nine in ten within 7%, soft ones worst, but no intensity was compared with a measurement; none of those tests was on a magnet."}, "notes": ["In our tests HSE06's electronic permittivity was 5% below the measured one in MnO, and 7 to 25% below PBEsol+U's in four oxides.", "By symmetry, the optical modes are 105A, seen in both Raman and infrared spectra.", "Only a few kinds of bond are examined in naming a mode's motion, so it may also stretch others.", "The lines are at their harmonic, transverse frequencies. Stability away from Γ wasn't calculated. Intensities are areas, averaged over directions and for a mole of the formula as it's written. A relative one has the largest as 100. Only the main shares of the kinetic energy are given.", "The values leave out spin–orbit coupling.", "The remaining notes are on the crystal's structure and ground state.", "In our tests on oxides, the gap in r²SCAN with a U missed measured ones by 0.5 eV on average, and was about as often too wide as too narrow.", "r²SCAN+U can choose the wrong magnetic order, or give one to a crystal that really has none.", "With a U, an order of the d orbitals can distort a crystal far more than it really does."], "caution": "Some of these results are doubtful; see the notes after them.", "structure": {"cell": {"a": 8.331, "b": 8.35, "c": 9.147, "alpha": 90.12, "beta": 117.02, "gamma": 119.92}, "sites": [["Co", "1a", 0, 0, 0], ["Ti", "1a", 0.3698, 0.1873, 0.5601], ["Ti", "1a", 0.3878, 0.6968, 0.0866], ["Ti", "1a", 0.9749, 0.4896, 0.4669], ["Sn", "1a", 0.6467, 0.3259, 0.9766], ["Sn", "1a", 0.7324, 0.87, 0.6053], ["P", "1a", 0.1746, 0.7998, 0.2734], ["P", "1a", 0.1873, 0.8794, 0.7771], ["P", "1a", 0.4623, 0.5872, 0.778], ["P", "1a", 0.4705, 0.381, 0.2724], ["P", "1a", 0.8912, 0.0955, 0.2726], ["P", "1a", 0.8964, 0.3138, 0.7783], ["O", "1a", 0.008, 0.868, 0.7981], ["O", "1a", 0.0713, 0.49, 0.9358], ["O", "1a", 0.0808, 0.6154, 0.325], ["O", "1a", 0.0813, 0.7326, 0.6107], ["O", "1a", 0.0841, 0.1131, 0.44], ["O", "1a", 0.2559, 0.5283, 0.6113], ["O", "1a", 0.3215, 0.0827, 0.7585], ["O", "1a", 0.3228, 0.1963, 0.1279], ["O", "1a", 0.3231, 0.975, 0.4404], ["O", "1a", 0.3304, 0.8066, 0.2239], ["O", "1a", 0.3451, 0.8608, 0.9344], ["O", "1a", 0.4175, 0.532, 0.2257], ["O", "1a", 0.4417, 0.5855, 0.9348], ["O", "1a", 0.4587, 0.35, 0.4376], ["O", "1a", 0.5119, 0.4337, 0.7585], ["O", "1a", 0.6518, 0.7867, 0.8002], ["O", "1a", 0.6733, 0.2439, 0.7587], ["O", "1a", 0.6916, 0.8917, 0.223], ["O", "1a", 0.7073, 0.47, 0.3258], ["O", "1a", 0.8536, 0.2423, 0.325], ["O", "1a", 0.8778, 0.3552, 0.6121], ["O", "1a", 0.9291, 0.1466, 0.7991], ["O", "1a", 0.9392, 0.1348, 0.1322], ["O", "1a", 0.994, 0.8068, 0.1322]], "relaxed_in": "r²SCAN+U (U = 2.3 eV on Co and 1.4 eV on Ti)", "starting_structure": "a calculated one from the Materials Project"}, "values": {"infrared_active_lines": 105, "strongest_line_cm-1": 980, "its_intensity_km_per_mol": 3344, "total_intensity_km_per_mol": 48601, "highest_polar_longitudinal_frequency_cm-1": 1259, "lines": [{"frequency_cm-1": 66, "symmetry": "A", "relative_intensity": 0, "raman_active": true, "kinetic_energy": "Sn 79%"}, {"frequency_cm-1": 66, "symmetry": "A", "relative_intensity": 0, "raman_active": true, "kinetic_energy": "Sn 77%"}, {"frequency_cm-1": 71, "symmetry": "A", "relative_intensity": 1, "raman_active": true, "kinetic_energy": "Sn 46%, O 44%"}, {"frequency_cm-1": 72, "symmetry": "A", "relative_intensity": 1, "raman_active": true, "kinetic_energy": "Sn 49%, O 41%"}, {"frequency_cm-1": 90, "symmetry": "A", "relative_intensity": 0, "raman_active": true, "kinetic_energy": "Sn 56%, O 30%"}, {"frequency_cm-1": 97, "symmetry": "A", "relative_intensity": 0, "raman_active": true, "kinetic_energy": "O 59%, Sn 21%"}, {"frequency_cm-1": 98, "symmetry": "A", "relative_intensity": 0, "raman_active": true, "kinetic_energy": "O 59%, Sn 23%"}, {"frequency_cm-1": 114, "symmetry": "A", "relative_intensity": 0, "raman_active": true, "kinetic_energy": "O 74%"}, {"frequency_cm-1": 118, "symmetry": "A", "relative_intensity": 0, "raman_active": true, "kinetic_energy": "O 76%"}, {"frequency_cm-1": 133, "symmetry": "A", "relative_intensity": 3, "raman_active": true, "kinetic_energy": "O 63%, Sn 27%"}, {"frequency_cm-1": 135, "symmetry": "A", "relative_intensity": 0, "raman_active": true, "kinetic_energy": "O 57%, Co 17%"}, {"frequency_cm-1": 137, "symmetry": "A", "relative_intensity": 5, "raman_active": true, "kinetic_energy": "O 56%, Sn 32%"}, {"frequency_cm-1": 139, "symmetry": "A", "relative_intensity": 0, "raman_active": true, "kinetic_energy": "O 61%, P 17%"}, {"frequency_cm-1": 143, "symmetry": "A", "relative_intensity": 0, "raman_active": true, "kinetic_energy": "O 61%"}, {"frequency_cm-1": 146, "symmetry": "A", "relative_intensity": 0, "raman_active": true, "kinetic_energy": "O 52%, Co 19%"}, {"frequency_cm-1": 147, "symmetry": "A", "relative_intensity": 0, "raman_active": true, "kinetic_energy": "O 79%", "motion": "turns PO₄ groups"}, {"frequency_cm-1": 159, "symmetry": "A", "relative_intensity": 1, "raman_active": true, "kinetic_energy": "O 60%, P 26%", "motion": "shifts PO₄ groups"}, {"frequency_cm-1": 168, "symmetry": "A", "relative_intensity": 3, "raman_active": true, "kinetic_energy": "O 53%, Co 17%"}, {"frequency_cm-1": 170, "symmetry": "A", "relative_intensity": 3, "raman_active": true, "kinetic_energy": "O 61%"}, {"frequency_cm-1": 173, "symmetry": "A", "relative_intensity": 1, "raman_active": true, "kinetic_energy": "O 53%, Co 21%"}, {"frequency_cm-1": 179, "symmetry": "A", "relative_intensity": 0, "raman_active": true, "kinetic_energy": "O 69%, P 16%"}, {"frequency_cm-1": 189, "symmetry": "A", "relative_intensity": 0, "raman_active": true, "kinetic_energy": "O 55%, Ti 22%, P 17%"}, {"frequency_cm-1": 191, "symmetry": "A", "relative_intensity": 0, "raman_active": true, "kinetic_energy": "O 55%, Ti 22%, P 17%"}, {"frequency_cm-1": 199, "symmetry": "A", "relative_intensity": 0, "raman_active": true, "kinetic_energy": "O 69%, P 23%", "motion": "shifts PO₄ groups"}, {"frequency_cm-1": 210, "symmetry": "A", "relative_intensity": 5, "raman_active": true, "kinetic_energy": "O 74%"}, {"frequency_cm-1": 211, "symmetry": "A", "relative_intensity": 7, "raman_active": true, "kinetic_energy": "O 75%"}, {"frequency_cm-1": 223, "symmetry": "A", "relative_intensity": 4, "raman_active": true, "kinetic_energy": "O 82%", "motion": "turns PO₄ groups"}, {"frequency_cm-1": 226, "symmetry": "A", "relative_intensity": 4, "raman_active": true, "kinetic_energy": "O 82%", "motion": "turns PO₄ groups"}, {"frequency_cm-1": 229, "symmetry": "A", "relative_intensity": 0, "raman_active": true, "kinetic_energy": "O 71%"}, {"frequency_cm-1": 238, "symmetry": "A", "relative_intensity": 0, "raman_active": true, "kinetic_energy": "O 81%"}, {"frequency_cm-1": 248, "symmetry": "A", "relative_intensity": 11, "raman_active": true, "kinetic_energy": "O 73%"}, {"frequency_cm-1": 250, "symmetry": "A", "relative_intensity": 9, "raman_active": true, "kinetic_energy": "O 73%"}, {"frequency_cm-1": 255, "symmetry": "A", "relative_intensity": 9, "raman_active": true, "kinetic_energy": "O 58%, Co 18%"}, {"frequency_cm-1": 260, "symmetry": "A", "relative_intensity": 2, "raman_active": true, "kinetic_energy": "O 83%"}, {"frequency_cm-1": 261, "symmetry": "A", "relative_intensity": 2, "raman_active": true, "kinetic_energy": "O 83%"}, {"frequency_cm-1": 276, "symmetry": "A", "relative_intensity": 3, "raman_active": true, "kinetic_energy": "O 65%, Ti 16%"}, {"frequency_cm-1": 281, "symmetry": "A", "relative_intensity": 10, "raman_active": true, "kinetic_energy": "O 65%"}, {"frequency_cm-1": 284, "symmetry": "A", "relative_intensity": 6, "raman_active": true, "kinetic_energy": "O 73%"}, {"frequency_cm-1": 286, "symmetry": "A", "relative_intensity": 10, "raman_active": true, "kinetic_energy": "O 75%"}, {"frequency_cm-1": 289, "symmetry": "A", "relative_intensity": 2, "raman_active": true, "kinetic_energy": "O 83%", "motion": "turns PO₄ groups"}, {"frequency_cm-1": 293, "symmetry": "A", "relative_intensity": 1, "raman_active": true, "kinetic_energy": "O 70%, Co 15%"}, {"frequency_cm-1": 307, "symmetry": "A", "relative_intensity": 47, "raman_active": true, "kinetic_energy": "O 48%, Ti 44%"}, {"frequency_cm-1": 316, "symmetry": "A", "relative_intensity": 4, "raman_active": true, "kinetic_energy": "O 57%, Ti 39%"}, {"frequency_cm-1": 317, "symmetry": "A", "relative_intensity": 4, "raman_active": true, "kinetic_energy": "O 58%, Ti 39%"}, {"frequency_cm-1": 323, "symmetry": "A", "relative_intensity": 44, "raman_active": true, "kinetic_energy": "O 62%, Ti 31%"}, {"frequency_cm-1": 345, "symmetry": "A", "relative_intensity": 61, "raman_active": true, "kinetic_energy": "O 53%, Ti 44%"}, {"frequency_cm-1": 345, "symmetry": "A", "relative_intensity": 63, "raman_active": true, "kinetic_energy": "O 53%, Ti 44%"}, {"frequency_cm-1": 354, "symmetry": "A", "relative_intensity": 37, "raman_active": true, "kinetic_energy": "O 62%, Ti 30%"}, {"frequency_cm-1": 358, "symmetry": "A", "relative_intensity": 38, "raman_active": true, "kinetic_energy": "O 66%, Ti 31%"}, {"frequency_cm-1": 358, "symmetry": "A", "relative_intensity": 33, "raman_active": true, "kinetic_energy": "O 66%, Ti 30%"}, {"frequency_cm-1": 377, "symmetry": "A", "relative_intensity": 3, "raman_active": true, "kinetic_energy": "O 96%", "motion": "bends PO₄ groups"}, {"frequency_cm-1": 378, "symmetry": "A", "relative_intensity": 2, "raman_active": true, "kinetic_energy": "O 96%", "motion": "bends PO₄ groups"}, {"frequency_cm-1": 385, "symmetry": "A", "relative_intensity": 23, "raman_active": true, "kinetic_energy": "O 72%, Ti 17%"}, {"frequency_cm-1": 400, "symmetry": "A", "relative_intensity": 4, "raman_active": true, "kinetic_energy": "O 92%", "motion": "bends PO₄ groups"}, {"frequency_cm-1": 401, "symmetry": "A", "relative_intensity": 4, "raman_active": true, "kinetic_energy": "O 92%", "motion": "bends PO₄ groups"}, {"frequency_cm-1": 426, "symmetry": "A", "relative_intensity": 0, "raman_active": true, "kinetic_energy": "O 95%", "motion": "bends PO₄ groups"}, {"frequency_cm-1": 430, "symmetry": "A", "relative_intensity": 3, "raman_active": true, "kinetic_energy": "O 87%", "motion": "bends PO₄ groups"}, {"frequency_cm-1": 432, "symmetry": "A", "relative_intensity": 3, "raman_active": true, "kinetic_energy": "O 86%", "motion": "bends PO₄ groups"}, {"frequency_cm-1": 441, "symmetry": "A", "relative_intensity": 4, "raman_active": true, "kinetic_energy": "O 89%", "motion": "bends PO₄ groups"}, {"frequency_cm-1": 443, "symmetry": "A", "relative_intensity": 0, "raman_active": true, "kinetic_energy": "O 72%, Ti 23%", "motion": "bends PO₄ groups"}, {"frequency_cm-1": 453, "symmetry": "A", "relative_intensity": 0, "raman_active": true, "kinetic_energy": "O 96%", "motion": "bends PO₄ groups"}, {"frequency_cm-1": 454, "symmetry": "A", "relative_intensity": 0, "raman_active": true, "kinetic_energy": "O 97%", "motion": "bends PO₄ groups"}, {"frequency_cm-1": 473, "symmetry": "A", "relative_intensity": 0, "raman_active": true, "kinetic_energy": "O 94%", "motion": "bends PO₄ groups"}, {"frequency_cm-1": 531, "symmetry": "A", "relative_intensity": 0, "raman_active": true, "kinetic_energy": "O 64%, P 35%", "motion": "bends PO₄ groups"}, {"frequency_cm-1": 531, "symmetry": "A", "relative_intensity": 1, "raman_active": true, "kinetic_energy": "O 64%, P 35%", "motion": "bends PO₄ groups"}, {"frequency_cm-1": 544, "symmetry": "A", "relative_intensity": 10, "raman_active": true, "kinetic_energy": "O 64%, P 31%", "motion": "bends PO₄ groups"}, {"frequency_cm-1": 544, "symmetry": "A", "relative_intensity": 10, "raman_active": true, "kinetic_energy": "O 64%, P 31%", "motion": "bends PO₄ groups"}, {"frequency_cm-1": 550, "symmetry": "A", "relative_intensity": 0, "raman_active": true, "kinetic_energy": "O 64%, P 32%", "motion": "bends PO₄ groups"}, {"frequency_cm-1": 558, "symmetry": "A", "relative_intensity": 0, "raman_active": true, "kinetic_energy": "O 68%, P 29%", "motion": "bends PO₄ groups"}, {"frequency_cm-1": 561, "symmetry": "A", "relative_intensity": 4, "raman_active": true, "kinetic_energy": "O 66%, P 30%", "motion": "bends PO₄ groups"}, {"frequency_cm-1": 562, "symmetry": "A", "relative_intensity": 4, "raman_active": true, "kinetic_energy": "O 66%, P 29%", "motion": "bends PO₄ groups"}, {"frequency_cm-1": 572, "symmetry": "A", "relative_intensity": 0, "raman_active": true, "kinetic_energy": "O 59%, P 37%", "motion": "bends PO₄ groups"}, {"frequency_cm-1": 588, "symmetry": "A", "relative_intensity": 3, "raman_active": true, "kinetic_energy": "O 55%, P 33%", "motion": "bends PO₄ groups"}, {"frequency_cm-1": 590, "symmetry": "A", "relative_intensity": 4, "raman_active": true, "kinetic_energy": "O 54%, P 34%", "motion": "bends PO₄ groups"}, {"frequency_cm-1": 592, "symmetry": "A", "relative_intensity": 4, "raman_active": true, "kinetic_energy": "O 53%, P 34%", "motion": "bends PO₄ groups"}, {"frequency_cm-1": 625, "symmetry": "A", "relative_intensity": 15, "raman_active": true, "kinetic_energy": "O 56%, P 39%", "motion": "bends PO₄ groups"}, {"frequency_cm-1": 628, "symmetry": "A", "relative_intensity": 1, "raman_active": true, "kinetic_energy": "O 64%, P 30%", "motion": "bends PO₄ groups"}, {"frequency_cm-1": 628, "symmetry": "A", "relative_intensity": 2, "raman_active": true, "kinetic_energy": "O 64%, P 30%", "motion": "bends PO₄ groups"}, {"frequency_cm-1": 648, "symmetry": "A", "relative_intensity": 1, "raman_active": true, "kinetic_energy": "O 58%, P 29%", "motion": "bends PO₄ groups"}, {"frequency_cm-1": 648, "symmetry": "A", "relative_intensity": 1, "raman_active": true, "kinetic_energy": "O 58%, P 30%", "motion": "bends PO₄ groups"}, {"frequency_cm-1": 669, "symmetry": "A", "relative_intensity": 0, "raman_active": true, "kinetic_energy": "O 67%, P 22%", "motion": "bends PO₄ groups"}, {"frequency_cm-1": 875, "symmetry": "A", "relative_intensity": 86, "raman_active": true, "kinetic_energy": "O 70%, P 29%", "motion": "stretches P–O antisymmetrically"}, {"frequency_cm-1": 878, "symmetry": "A", "relative_intensity": 86, "raman_active": true, "kinetic_energy": "O 70%, P 29%", "motion": "stretches P–O antisymmetrically"}, {"frequency_cm-1": 927, "symmetry": "A", "relative_intensity": 51, "raman_active": true, "kinetic_energy": "O 65%, P 35%", "motion": "stretches P–O antisymmetrically"}, {"frequency_cm-1": 928, "symmetry": "A", "relative_intensity": 50, "raman_active": true, "kinetic_energy": "O 65%, P 35%", "motion": "stretches P–O antisymmetrically"}, {"frequency_cm-1": 961, "symmetry": "A", "relative_intensity": 43, "raman_active": true, "kinetic_energy": "O 67%, P 32%", "motion": "stretches P–O antisymmetrically"}, {"frequency_cm-1": 965, "symmetry": "A", "relative_intensity": 17, "raman_active": true, "kinetic_energy": "O 70%, P 29%", "motion": "stretches P–O"}, {"frequency_cm-1": 968, "symmetry": "A", "relative_intensity": 13, "raman_active": true, "kinetic_energy": "O 70%, P 30%", "motion": "stretches P–O"}, {"frequency_cm-1": 980, "symmetry": "A", "relative_intensity": 100, "raman_active": true, "kinetic_energy": "O 63%, P 36%", "motion": "stretches P–O antisymmetrically"}, {"frequency_cm-1": 984, "symmetry": "A", "relative_intensity": 94, "raman_active": true, "kinetic_energy": "O 63%, P 36%", "motion": "stretches P–O antisymmetrically"}, {"frequency_cm-1": 1008, "symmetry": "A", "relative_intensity": 39, "raman_active": true, "kinetic_energy": "O 83%, P 16%", "motion": "stretches P–O"}, {"frequency_cm-1": 1030, "symmetry": "A", "relative_intensity": 96, "raman_active": true, "kinetic_energy": "O 66%, P 33%", "motion": "stretches P–O antisymmetrically"}, {"frequency_cm-1": 1041, "symmetry": "A", "relative_intensity": 4, "raman_active": true, "kinetic_energy": "O 89%", "motion": "stretches P–O"}, {"frequency_cm-1": 1043, "symmetry": "A", "relative_intensity": 4, "raman_active": true, "kinetic_energy": "O 87%", "motion": "stretches P–O"}, {"frequency_cm-1": 1053, "symmetry": "A", "relative_intensity": 44, "raman_active": true, "kinetic_energy": "O 84%, P 16%", "motion": "stretches P–O"}, {"frequency_cm-1": 1054, "symmetry": "A", "relative_intensity": 41, "raman_active": true, "kinetic_energy": "O 83%, P 16%", "motion": "stretches P–O"}, {"frequency_cm-1": 1055, "symmetry": "A", "relative_intensity": 3, "raman_active": true, "kinetic_energy": "O 84%, P 15%", "motion": "stretches P–O"}, {"frequency_cm-1": 1065, "symmetry": "A", "relative_intensity": 8, "raman_active": true, "kinetic_energy": "O 78%, P 21%", "motion": "stretches P–O"}, {"frequency_cm-1": 1076, "symmetry": "A", "relative_intensity": 6, "raman_active": true, "kinetic_energy": "O 66%, P 34%", "motion": "stretches P–O antisymmetrically"}, {"frequency_cm-1": 1079, "symmetry": "A", "relative_intensity": 7, "raman_active": true, "kinetic_energy": "O 66%, P 34%", "motion": "stretches P–O antisymmetrically"}, {"frequency_cm-1": 1124, "symmetry": "A", "relative_intensity": 19, "raman_active": true, "kinetic_energy": "O 61%, P 38%", "motion": "stretches P–O antisymmetrically"}, {"frequency_cm-1": 1128, "symmetry": "A", "relative_intensity": 18, "raman_active": true, "kinetic_energy": "O 61%, P 39%", "motion": "stretches P–O antisymmetrically"}, {"frequency_cm-1": 1137, "symmetry": "A", "relative_intensity": 38, "raman_active": true, "kinetic_energy": "O 70%, P 30%", "motion": "stretches P–O antisymmetrically"}, {"frequency_cm-1": 1201, "symmetry": "A", "relative_intensity": 20, "raman_active": true, "kinetic_energy": "O 64%, P 36%", "motion": "stretches P–O antisymmetrically"}, {"frequency_cm-1": 1241, "symmetry": "A", "relative_intensity": 10, "raman_active": true, "kinetic_energy": "O 66%, P 34%", "motion": "stretches P–O antisymmetrically"}]}, "ground_state": {"method": "r²SCAN+U", "program": "dft", "energy_above_hull_meV_per_atom": 5, "magnetic_order": "ferromagnetic", "kind_of_order_is_decided_in_this_method": false}, "notes_on_the_results": {"notes": ["The second strongest line, at 1030 cm⁻¹, is 96% as strong as the strongest, so a small error could make them change places.", "The Born charges, as means over directions and each element's atoms, are 2.42 for Co, 5.81 for Ti, 2.94 for Sn, 4.52 for P and −2.20 for O. A line's dipole needn't follow from the mean Born charges, since their principal values run from 2.50 to 4.27 for Sn, from 3.52 to 5.50 for P and from −4.94 to −0.97 for O.", "The remaining notes are on the crystal's structure and ground state.", "The crystal's structure is within 0.1 Å of space group R3.", "The crystal's relaxation began in space group R3 with 36 atoms in the primitive cell, and didn't keep that symmetry.", "The magnetic order is undecided, since the lowest states are too close to rank with confidence. The spins lie 8.3 Å or more apart and hardly couple, so they would be paramagnetic at all but the lowest temperatures."]}, "run_times": {"this_property": ["r²SCAN+U finite-difference Γ-point phonons with their ground state (36 atoms, 48 k-points, spin-polarised): 5.0 h on 16 vCPUs (Intel Xeon).", "r²SCAN+U single point with Berry-phase polarisation, 217 runs (36 atoms, 4×4×4 k-mesh, spin-polarised): 35 s to 3.7 min each on 16 vCPUs, summing to 6.7 h.", "HSE06 single point (36 atoms, 12 k-points, spin-polarised): 15 min on 16 vCPUs (Intel Xeon).", "HSE06 DFPT permittivity and Born charges with their ground state (36 atoms, 12 k-points, further k-points of its own for the field's response, spin-polarised): 24 min on 32 vCPUs (Intel Xeon).", "Together these used 203 vCPU-hours."]}}